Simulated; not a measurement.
{"formula": "Sc4TiAl3", "space_group": "P4/mmm", "property": "electric field gradients and quadrupole couplings", "method": {"name": "r²SCAN", "program": "dft", "known_error": "In our tests on 74 crystals, none a known magnet or with a U, 83 quadrupole couplings lay typically 10% from the measured ones, but small ones can be far off, and in four salts with nearly degenerate d orbitals Fe's Mössbauer splittings were mostly 1.6 to 3 times too large."}, "notes": ["The gradients are for atoms at rest. Vzz is the tensor's principal value of largest size. A coupling is the size of eQVzz/h, for the isotope's tabulated quadrupole moment Q (Stone, IAEA, INDC(NDS)-0833, 2021). A site's number counts its element's sites in the structure's order.", "The gradients are those of the magnetic state, whose order, uneven filling of the orbitals or slight distortion can give a site a gradient or an asymmetry that the structure's symmetry forbids. Where it makes a site's atoms differ, the largest is given. An NQR line leaves out the hyperfine field of that order, which would split it.", "The remaining notes are on the crystal's structure and ground state.", "r²SCAN can give a metal moments that are too large, or that the real one lacks, and can choose the wrong order."], "caution": "Some of these results are doubtful; see the notes after them.", "values": {"sites": {"Sc": {"Vzz_1e21_V_per_m2": 0.55, "asymmetry": 0.77, "isotope": "45Sc", "quadrupole_coupling_size_MHz": 2.94, "highest_NQR_line_MHz": 0.591}, "Ti": {"Vzz_1e21_V_per_m2": 0.07, "asymmetry": 0.0, "isotope": "49Ti", "quadrupole_coupling_size_MHz": 0.403, "highest_NQR_line_MHz": 0.086}, "Al1": {"Vzz_1e21_V_per_m2": -1.27, "asymmetry": 0.0, "Vzz_axis": "along c", "isotope": "27Al", "quadrupole_coupling_size_MHz": 4.52, "highest_NQR_line_MHz": 1.35}, "Al2": {"Vzz_1e21_V_per_m2": 1.5, "asymmetry": 0.0, "Vzz_axis": "along c", "isotope": "27Al", "quadrupole_coupling_size_MHz": 5.3, "highest_NQR_line_MHz": 1.59}, "Al3": {"Vzz_1e21_V_per_m2": -0.27, "asymmetry": 0.0, "Vzz_axis": "along c", "isotope": "27Al", "quadrupole_coupling_size_MHz": 0.955, "highest_NQR_line_MHz": 0.287}}}, "structure": {"cell": {"a": 4.816, "c": 6.843}, "sites": [["Sc", "4i", 0, 0.5, 0.2529], ["Ti", "1a", 0, 0, 0], ["Al", "1b", 0, 0, 0.5], ["Al", "1c", 0.5, 0.5, 0], ["Al", "1d", 0.5, 0.5, 0.5]], "relaxed_in": "r²SCAN", "starting_structure": "a calculated one from the Alexandria database"}, "ground_state": {"method": "r²SCAN", "program": "dft", "energy_above_hull_meV_per_atom": 9, "magnetic_order": "ferromagnetic"}, "notes_on_the_results": {"notes": ["By Löwdin's projections, Al1's p orbital along the axis of Vzz holds 1.01 electrons, and the two across it 0.84 each on average; Al2's p orbital along the axis of Vzz holds 0.81 electrons, and the two across it 0.99 each on average; Al3's p orbital along the axis of Vzz holds 0.85 electrons, and the two across it 0.84 each on average. These counts move charge from anions to cations, so they compare only between sites with like neighbours, and to about 0.03 electron. In our tests an imbalance of under 0.2 electron followed the gradient poorly.", "At Sc and Ti, a coarser mesh of k-points may change the gradient by up to a quarter, or by 0.04 × 10²¹ V/m² where it is small."]}, "run_times": {"this_property": ["r²SCAN single point with electric field gradients, 2 runs (8 atoms, spin-polarised): 21 s (1,210 k-points) and 41 s (2,592 k-points) on 16 vCPUs (AMD EPYC).", "r²SCAN single point (8 atoms, 576 k-points, spin-polarised): 63 s on 4 vCPUs (AMD EPYC).", "Together these used 21 vCPU-minutes."]}}